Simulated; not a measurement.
{"formula": "NiCoSe2", "space_group": "P-4m2", "property": "Bader charges", "method": {"name": "r²SCAN+rVV10, with Bader's analysis of the density", "program": "our DFT code", "known_error": "In our tests on over 100 crystals, our DFT code's and VASP's mean charges of an element differed by 0.01 e in the median, and by about 0.3 e at most, in perchlorates, where our DFT code's match a calculation with all the electrons."}, "notes": ["A Bader charge is not an oxidation state: in a salt it's usually smaller, and in an alloy it also counts how the atoms share the space.", "Our own script averages the atoms' charges, and gives any maximum of the density on a bond between two like atoms of a non-metal or metalloid to those atoms.", "Electrons between the atoms, as in an electride, count as an atom's unless the density has a maximum there.", "The remaining notes are on the crystal's structure and ground state.", "Without a U, r²SCAN+rVV10 can turn an insulating sulfide or selenide with moments into a metal, as r²SCAN did GaV₄S₈ in our tests, though most such metals had no gap in HSE06 either.", "r²SCAN+rVV10 can give a metal moments that are too large, or that the real one lacks, and can choose the wrong order."], "caution": "The crystal's structure or ground state is in some doubt; see the notes after the results.", "values": {"mean_charges_e": {"Ni": 0.29, "Co": 0.57, "Se": -0.43}, "mean_basin_volumes_Å3": {"Ni": 12.2, "Co": 11.6, "Se": 24.8}}, "structure": {"cell": {"a": 3.699, "c": 5.36}, "sites": [["Ni", "1a", 0, 0, 0], ["Co", "1b", 0.5, 0.5, 0], ["Se", "2g", 0, 0.5, 0.2656]], "relaxed_in": "r²SCAN+rVV10", "starting_structure": "a calculated one from the Alexandria database"}, "ground_state": {"method": "r²SCAN+rVV10", "program": "our DFT code", "energy_above_hull_meV_per_atom": 88, "magnetic_order": "ferrimagnetic"}, "notes_on_the_results": {"notes": ["The remaining notes are on the crystal's structure and ground state.", "Another structure of this formula, one from the Materials Project in space group P-3m1, lies 18 meV per atom below the crystal."]}, "run_times": {"this_property": ["Our DFT code, r²SCAN+rVV10 single point with Bader charges (16 atoms, 768 k-points, spin-polarised): 11 min on 16 vCPUs (Intel Xeon)."]}}